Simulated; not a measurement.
{"formula": "La2Fe2O7", "space_group": "Fd-3m", "property": "surface energy and work function", "of": {"face": "(1 1 1)", "terminations": ["3 O, with LaFe3 at 0.39 Å beneath it as cut", "3 O, with O at 0.39 Å and La3Fe at 1.11 Å beneath it as cut"]}, "method": {"name": "r²SCAN on a slab", "program": "dft", "known_error": "In our r²SCAN tests on four faces of Fe and Ni, work functions were 0.25 to 1.0 eV too low, and Fe's mean surface energy matched measurement; other magnets' are untested."}, "notes": ["The surface stress is rough: in our test on one face of a metal, it went from 0.8 to 1.9 N/m with the mesh and the thickness.", "The moments are sizes, for each element's outermost atoms, however deep those lie. Each is within a sphere whose radius is about 0.4 of its atom's shortest bond, so a change in that bond at the face changes the value by that alone.", "The cut breaks 8.5 La–O (2.23 to 2.59 Å) and 6.4 Fe–O (1.89 Å) bonds per nm², for the two new faces together.", "The slab's two sides differ, so its energy and stress are their means, and any pair of numbers is in the order of the terminations.", "The slab's atoms weren't shaken in DFT, so any distortion that orders the orbitals at the face may have been missed. In our tests with a U on six faces whose ions have a choice of orbitals, shaking lowered two surface energies, by 12 and 23%.", "The slab is bare and stoichiometric. A learned potential (PET-OMat) chose its cut and starting positions, from which r²SCAN relaxed it, with its middle held. A reconstruction may have been missed, and no other thickness was tried.", "The remaining notes are on the crystal's structure and ground state.", "Without a U, r²SCAN can turn an insulating oxide or halide with moments into a metal.", "r²SCAN can give a metal moments that are too large, or that the real one lacks, and can choose the wrong order."], "caution": "Some of these results are doubtful; see the notes after them.", "structure": {"origin_choice": 2, "cell": {"a": 10.337}, "sites": [["La", "16c", 0, 0, 0], ["Fe", "16d", 0.5, 0.5, 0.5], ["O", "8a", 0.125, 0.125, 0.125], ["O", "48f", 0.4287, 0.125, 0.125]], "relaxed_in": "r²SCAN", "starting_structure": "a guess, made by putting other elements into another crystal's structure, and relaxing or resizing it with learned potentials", "slab": {"atoms": 44, "thickness_A": 11.8, "surface_cell": {"a": 7.36, "b": 7.36, "gamma": 120.0}}}, "values": {"mean_surface_energy_J_per_m2": 0.54, "work_function_eV": [4.46, 5.46], "mean_tensile_surface_stress_averaged_over_directions_N_per_m": 3.3, "outer_atoms_move_out_from_slab_middle_A": [{"O": -0.04}, {"O": -0.31}], "moment_within_spheres_of_topmost_atoms_μB": [{"Fe": 3.41}, {"Fe": 2.18}], "their_moment_within_spheres_in_the_crystal_μB": [{"Fe": 3.09}, {"Fe": 3.75}]}, "ground_state": {"method": "r²SCAN", "program": "dft", "energy_above_hull_meV_per_atom": 97, "magnetic_order": "antiferromagnetic"}, "notes_on_the_results": {"notes": ["The slab was started in the crystal's magnetic order, and no other was tried at the face. Some Fe atoms near a face lost over 1.5 μB. That may be real, but the run may also have settled in a higher state, which would make its values false.", "In r²SCAN+U (U = 2.5 eV on Fe) the crystal is a metal. Here it's relaxed and cut without the U, which our slabs keep only for closed shells, or for magnets with a clear gap. The slab's d or f electrons may still have settled in other orbitals than the crystal's, which isn't checked directly.", "Another cut of this face gives 0.6 J/m², as the mean of its two sides.", "The remaining notes are on the crystal's structure and ground state.", "The Fe ions lie on a symmetry axis and, by a rough count from the net moment, may have their d level partly filled, and no run started from a Jahn–Teller distortion that alternates from ion to ion. So r²SCAN could have missed a gap that needs such a distortion, or an order of the orbitals or charges.", "In its magnetic order, a distortion strains the crystal by up to 1.5% and shifts atoms by up to 0.06 Å, which is averaged out in the structure that is given."]}, "run_times": {"this_property": ["The learned potential PET-OMat, first guess at the structure, which DFT may not use (44 atoms): 8 s on 4 vCPUs (AMD EPYC).", "The learned potential PET-OMat, screening and relaxations of candidate slabs, 6 runs: from 6 s (at most 96 atoms) to 3.7 min (at most 96 atoms, 2 faces) on 16 vCPUs (AMD EPYC), summing to 9.8 min.", "r²SCAN relaxation in a fixed cell, 3 runs (spin-polarised, cell with vacuum): from 42 s (44 atoms, 25 k-points, 8 steps) to 21 min (132 atoms, 9 k-points, 10 steps) on 16 vCPUs, summing to 23 min.", "r²SCAN relaxation in a fixed cell, 2 runs (132 atoms, 15 k-points, spin-polarised, cell with vacuum): 9.2 min (8 steps) and 14 min (11 steps) on 32 vCPUs (Intel Xeon).", "r²SCAN single point, 3 runs (44 atoms, spin-polarised): from 52 s (64 k-points, cell with vacuum) to 5.8 min (384 k-points) on 16 vCPUs, summing to 7.7 min.", "r²SCAN single point, 5 runs (spin-polarised): from 4.6 min (44 atoms, 448 k-points) to 17 min (132 atoms, 25 k-points, cell with vacuum) on 32 vCPUs (Intel Xeon), summing to 48 min.", "r²SCAN single point with band energies (132 atoms, 25 k-points, bands at 14 k-points, spin-polarised, cell with vacuum): 14 min on 32 vCPUs (Intel Xeon).", "Together these used 56 vCPU-hours.", "These runs were for 5 cuts of its faces together."]}}